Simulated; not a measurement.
{"material": "amorphous Hf₆₂Sr₃₈ oxynitride with 20% N", "nominal_atomic_percent": {"Hf": 25.07, "N": 11.91, "O": 47.65, "Sr": 15.37}, "how_its_cells_were_made": "The learned potential PET-MAD-S 1.6 cooled 6 melts of about 100 atoms (starting temperature 4400 to 4500 K) at 98 to 99 K/ps, with its pressure corrected to DFT's, to 45% of their starting temperature, and then to 300 K in a few ps. VASP, in r²SCAN+rVV10 without spin, then relaxed each glass's atoms and volume at 0 K. Springs kept the hot anions from pairing. So fast a quench leaves more disorder than a real glass has, and the composition may really crystallise or unmix.", "cell": "Number 2 of 6. One cell's values scatter about the glass's.", "atoms_in_the_cell": {"Hf": 25, "N": 12, "O": 48, "Sr": 16}, "structure": {"method": "A learned potential's quench, last relaxed in r²SCAN+rVV10 by our DFT code.", "cubic_cell_side_angstrom": 11.379, "positions_angstrom": {"Hf": [[6.17, 9.84, 3.52], [11.31, 9.04, 1.27], [8.33, 1.79, 9.73], [2.91, 8.23, 2.4], [9.39, 7.17, 10.69], [7.07, 11.04, 6.2], [2.0, 2.94, 2.67], [3.37, 5.08, 4.48], [7.56, 3.36, 7.12], [2.86, 0.05, 2.48], [0.68, 7.33, 9.1], [2.28, 10.03, 8.14], [11.29, 11.07, 10.22], [4.74, 4.2, 1.64], [3.16, 9.83, 11.08], [8.31, 10.56, 11.37], [7.0, 4.97, 4.45], [10.78, 1.82, 1.01], [0.95, 5.74, 2.53], [8.98, 6.83, 6.9], [9.05, 9.44, 8.5], [10.43, 0.69, 7.09], [9.31, 7.36, 3.61], [2.1, 1.72, 6.28], [6.17, 4.66, 10.37]], "N": [[6.9, 3.22, 9.04], [7.01, 0.53, 10.57], [2.18, 6.85, 3.81], [1.88, 9.84, 1.28], [9.41, 11.29, 9.51], [8.11, 8.83, 10.38], [8.91, 10.58, 6.75], [5.18, 4.54, 3.63], [11.0, 0.65, 5.22], [10.16, 7.69, 8.39], [2.76, 4.76, 1.93], [10.36, 10.99, 0.84]], "O": [[3.62, 6.2, 6.07], [10.69, 8.93, 3.2], [7.92, 5.84, 10.85], [7.69, 6.66, 5.33], [4.84, 8.32, 3.22], [5.3, 6.06, 9.1], [7.57, 8.14, 7.74], [1.97, 11.06, 9.89], [2.58, 11.03, 6.45], [7.83, 5.94, 2.87], [11.08, 6.06, 10.41], [0.45, 2.48, 7.09], [9.42, 2.76, 11.07], [11.11, 8.9, 10.57], [2.47, 9.78, 3.69], [7.09, 10.29, 1.64], [4.24, 3.79, 10.5], [7.16, 0.17, 4.34], [2.3, 8.35, 9.77], [6.52, 3.51, 0.81], [8.0, 3.36, 4.93], [1.39, 1.3, 1.59], [7.87, 8.75, 3.55], [0.23, 10.66, 8.05], [2.47, 1.41, 4.09], [10.25, 7.43, 5.49], [6.16, 4.63, 6.39], [3.9, 0.13, 0.48], [1.37, 4.22, 4.21], [3.08, 1.96, 8.02], [6.4, 1.45, 6.8], [0.23, 3.63, 1.76], [9.14, 2.17, 7.78], [9.07, 4.89, 7.32], [1.27, 7.28, 1.28], [5.81, 9.59, 5.63], [1.46, 5.61, 8.4], [0.25, 1.67, 10.44], [9.47, 2.01, 2.47], [1.59, 8.35, 7.19], [9.63, 7.56, 1.27], [4.77, 11.29, 3.15], [4.23, 10.02, 8.89], [10.49, 5.66, 3.36], [4.15, 8.31, 0.55], [5.25, 5.83, 0.58], [3.32, 3.36, 5.68], [3.91, 2.32, 2.05]], "Sr": [[5.83, 8.33, 9.69], [5.14, 1.06, 8.91], [0.4, 9.65, 5.28], [5.1, 1.98, 4.58], [10.4, 3.09, 4.5], [3.55, 8.73, 5.47], [9.37, 11.13, 3.43], [5.99, 1.12, 1.3], [6.65, 7.5, 1.46], [10.95, 3.89, 8.96], [2.6, 1.96, 10.72], [5.75, 6.95, 6.8], [8.87, 4.37, 1.41], [3.1, 6.15, 10.94], [0.94, 6.19, 6.02], [3.78, 4.37, 7.89]]}}, "density": {"method": "The volume that VASP's r²SCAN+rVV10 gave after the learned potential's quench.", "known_error": "It was 4% from the measured density (root mean square) in 45 oxide glasses and dense films.", "g_per_cm3": 7.66}, "thermal_conductivity": {"method": "Calculated by the harmonic theory of Allen and Feldman, in r²SCAN+rVV10 without spin, by our plane-wave PAW DFT code. That relaxed the cell's atoms again at its volume, to 0.003 eV/Å, and found its force constants by perturbation theory, at 500 eV and Γ. They were interpolated to 4×4×4 wavevectors, with the long-ranged forces of the Born charges. A mode's diffusivity sums its couplings to the others by the heat flux, and we gave that sum's delta function a Gaussian's standard deviation of 0.91 meV, which is four spacings of the lower half of the modes. The modes have Bose–Einstein statistics, and the structure is frozen at every temperature. Anharmonicity, the long free paths of sound waves, any electrons' heat and a film's interfaces are left out.", "known_error": "It usually reads low, and it failed its check on films. For about 55 bulk oxide glasses at room temperature, it gave a median 0.8 of the measured value, and 0.65 to 1.1 for eight in ten. About a quarter of those were measured as diffusivities, which we multiplied by our own heat capacities. For 19 oxide and nitride films the median was 0.8 too, but that range was 0.5 to 1.6, and it predicted the changes between one laboratory's films no better than assuming none. In–Zn and In–Ga–Zn oxides read 0.45 to 0.75, and no oxide of Hf or Zr could be checked. Other temperatures are nearly unchecked, and the cold values can be much lower still, as Si₃N₄'s was at 100 K.", "at_300_k_w_per_m_k": 0.708, "along_x_y_and_z_at_300_k_w_per_m_k": [0.705, 0.702, 0.718], "by_temperature_w_per_m_k": {"100 K": 0.403, "150 K": 0.524, "200 K": 0.609, "250 K": 0.667, "300 K": 0.708, "400 K": 0.758, "500 K": 0.785, "600 K": 0.801}}, "dielectric_response": {"method": "Perturbation theory in r²SCAN+rVV10 by our DFT code, on a shifted 2×2×2 mesh, with the ions' part from the harmonic modes at Γ. One soft mode can dominate that part in a cell.", "known_error": "These weren't themselves checked against measurements. In 356 oxide cells both constants were a median 2% above those of a method in VASP, whose static constant erred by about 25% against measured oxides. That one was 1.6 to 1.8 times too high for five of nine films with much La or Zr, and only 0.4 to 0.6 of the four highest measured constants, those of Nb₂O₅, SrTa₂O₆, LaLuO₃ and a bismuth borate.", "electronic_dielectric_constant": 4.36, "static_dielectric_constant": 18.7, "mean_born_charges_e": {"Hf": 4.48, "N": -2.95, "O": -2.46, "Sr": 2.59}}, "run_times": ["r²SCAN+rVV10 relaxation, perturbation theory with a field and Allen–Feldman sums in our DFT code (101 atoms): 901 s on 16 vCPUs (AMD EPYC)."]}